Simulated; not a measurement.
{"formula": "TlAg2CrF8", "space_group": "P2/m", "property": "relaxed structure and formation energy", "method": {"name": "r²SCAN+U (U = 1 eV on Cr)", "program": "our DFT code", "known_error": "On oxides and halides with a U in our tests, it missed measured formation enthalpies by 0.03 eV per atom and volumes by 1% on average. Its competing phases and elements may have used any of our builds. Put on one zero, their energies agreed within 0.13 meV per atom in nine of ten, but about one magnetic run in fifty ended in another state."}, "notes": ["DFT took every step of the relaxation. No distortion of lower symmetry was looked for, except any that an order of spins or orbitals brings, so the crystal may be unstable against one.", "The values with spin–orbit coupling rest on a further run, with no atom moved and the spins started along c. All the others leave it out. In our tests on six compounds, our DFT code and VASP differed by 0.01 eV per atom on average in the coupling's effect on the formation energy.", "The hull is built from a list of measured and predicted phases of these elements, in the same method. Most of those were relaxed by a learned potential and then loosely by DFT, which in a few left the potential's cell as it was.", "The energies of the metals with a U, and of O₂, F₂ and Cl₂, each have a shift that is fitted to measured formation enthalpies.", "In our tests on fluorides of Cr and Co, the method favoured the metal's higher valence by about 0.2 eV per metal atom, which bears on the energy above the hull.", "A label such as F1 counts that element's sites, in the structure's order.", "The formation energy is relative to hcp Tl, fcc Ag, Cr's fitted energy and F₂'s fitted energy.", "Our list of phases has no other structure of this formula, so none was compared.", "Its gap is called direct or indirect in the zone of the magnetic cell, which is twice as large as the crystal's primitive cell and folds its bands.", "In our tests on five chlorides and bromides, the gap in r²SCAN with a U was up to 1.5 eV too narrow. We have tested no fluoride, whose gap may be several eV too narrow.", "r²SCAN+U can choose the wrong magnetic order, or give one to a crystal that really has none."], "caution": "Some of these results are doubtful; see the notes after them.", "structure": {"cell": {"a": 5.145, "b": 6.639, "c": 5.367, "beta": 91.32}, "sites": [["Tl", "1a", 0, 0, 0], ["Ag", "2l", 0.5, 0.2716, 0.5], ["Cr", "1b", 0, 0.5, 0], ["F", "2m", 0.3102, 0, 0.2581], ["F", "2n", 0.2882, 0.5, 0.222], ["F", "4o", 0.1523, 0.282, 0.811]], "relaxed_in": "r²SCAN+U (U = 1 eV on Cr)", "before_relaxation": {"source": "a calculated one from the Alexandria database", "space_group": "P2/m", "cell": {"a": 5.05, "b": 6.789, "c": 5.65, "beta": 91.79}, "sites": [["Tl", "1a", 0, 0, 0], ["Ag", "2l", 0.5, 0.2678, 0.5], ["Cr", "1b", 0, 0.5, 0], ["F", "2m", 0.2872, 0, 0.2832], ["F", "2n", 0.2584, 0.5, 0.2568], ["F", "4o", 0.1859, 0.281, 0.8427]]}}, "values": {"formation_energy_eV_per_atom": -2.056, "energy_above_hull_meV_per_atom": 48, "band_gap_eV": 0.79, "gap_is_direct": true, "least_direct_gap_eV": 0.79, "density_g_per_cm3": 5.66, "volume_Å3_per_atom": 15.27, "magnetic_order": "antiferromagnetic", "kind_of_order_is_decided_in_this_method": false, "net_moment_μB_per_formula_unit": 0.0, "formation_energy_with_spin_orbit_eV_per_atom": -2.043, "band_gap_with_spin_orbit_eV": 0.77, "dimensions_of_bonding": 3, "is_polar": false, "nearest_neighbours_Å": {"Cr–F": 1.88, "Tl–F": 2.09, "Ag–F": 2.37}, "neighbours": {"Tl": "6 F (2 at 2.09 and 4 at 2.28 Å) [TlF₆ octahedron, angles 69 to 111°]", "Ag": "6 F (2 at 2.37, 2 at 2.41 and 2 at 2.48 Å) and 1 Ag at 3.03 Å [AgF₆ octahedron, angles 83 to 101°]", "Cr": "6 F (2 at 1.88 and 4 at 1.94 Å) [CrF₆ octahedron, angles 84 to 96°]", "F1": "1 Tl at 2.09 Å and 2 Ag at 2.41 Å", "F2": "1 Cr at 1.88 Å and 2 Ag at 2.37 Å", "F3": "1 Cr at 1.94 Å, 1 Tl at 2.28 Å and 1 Ag at 2.48 Å"}, "shortest_distances_of_other_pairs_Å": {"Tl–Cr": 3.32, "Ag–Cr": 3.97}, "lowest_mixture_of_other_formulas": [{"formula": "Ag2CrF5", "space_group": "C2/c", "share_of_atoms": 0.667, "formation_energy_eV_per_atom": -2.145, "structure_is_from": "Alexandria"}, {"formula": "TlF3", "space_group": "Pnma", "share_of_atoms": 0.333, "formation_energy_eV_per_atom": -2.022, "structure_is_from": "the Materials Project"}], "energy_above_that_mixture_meV_per_atom": 48}, "notes_on_the_results": {"notes": ["The lowest orders that were compared lie within 1 meV per magnetic atom of each other, so in this method the crystal would order only below about 10 K, if at all, unless other pairs of spins couple more strongly.", "Through its 6 F, Tl shares edges with 2 Cr, and corners with 8 Ag. Through its 6 F, Ag shares edges with 2 Ag, and corners with 4 Tl and 4 Cr. Through its 6 F, Cr shares edges with 2 Tl, and corners with 8 Ag.", "The magnetic order is undecided, since the lowest states are too close to rank with confidence.", "The gap depends on the order: in r²SCAN+U and on the same k-points, another state, with a net moment of 3.0 μB per formula unit, has a gap that is 0.13 eV narrower.", "Occupations of the d shells' natural orbitals, out of 1 for each spin, with U = 1 eV on Cr: Cr, majority 0.97 × 3, 0.26, 0.23 and minority 0.21, 0.18, 0.10, 0.09, 0.07."]}, "run_times": {"relaxation_and_ground_state": ["The learned potential PET-OMat, first guess at the structure, which DFT may not use (12 atoms): 6 s on 4 vCPUs (AMD EPYC).", "Our DFT code, r²SCAN+U single point, 12 runs (12 atoms): from 9 s (96 k-points, light settings) to 20 s (120 k-points, spin-polarised, light settings) on 4 vCPUs (Intel Xeon), summing to 3.0 min.", "Our DFT code, r²SCAN+U single point, 17 runs (spin-polarised): from 9 s to 19 s (both of those: 24 atoms, 48 k-points, light settings) on 16 vCPUs (Intel Xeon), summing to 3.8 min.", "Our DFT code, r²SCAN+U relaxation, 9 runs (spin-polarised): from 9 s (12 atoms, 48 k-points, 5 steps) to 35 s (12 atoms, 96 k-points, 11 steps) on 16 vCPUs (Intel Xeon), summing to 3.3 min.", "Our DFT code, r²SCAN+U single point with band energies, 3 runs (24 atoms, spin-polarised): from 13 s (36 k-points, bands at 11 k-points) to 42 s (112 k-points, bands at 129 k-points) on 16 vCPUs (Intel Xeon), summing to 89 s.", "Our DFT code, r²SCAN+U+SOC single point with band energies (24 atoms, 36 k-points, bands at 11 k-points): 36 s on 16 vCPUs (Intel Xeon).", "Together these used 2.7 vCPU-hours."]}}